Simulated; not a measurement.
{"formula": "La2TiIr3P4", "space_group": "P-4m2", "property": "Bader charges", "method": {"name": "r²SCAN, with Bader's analysis of the density", "program": "our DFT code", "known_error": "In our tests on over 100 crystals, our DFT code's and VASP's mean charges of an element differed by 0.01 e in the median, and by about 0.3 e at most, in perchlorates, where our DFT code's match a calculation with all the electrons."}, "notes": ["Sites are numbered by element in the order of the structure's list, and are given only where an element's atoms differ by 0.05 e or more.", "A Bader charge is not an oxidation state: in a salt it's usually smaller, and in an alloy it also counts how the atoms share the space.", "Our own script averages the atoms' charges, and gives any maximum of the density on a bond between two like atoms of a non-metal or metalloid to those atoms.", "Electrons between the atoms, as in an electride, count as an atom's unless the density has a maximum there.", "The values leave out spin–orbit coupling."], "values": {"mean_charges_e": {"La": 1.58, "Ti": 1.39, "Ir": -0.77, "P": -0.56}, "charges_of_unlike_sites_e": {"Ir1": -0.92, "Ir2": -0.7, "P1": -0.18, "P2": -0.17, "P3": -0.94}, "mean_basin_volumes_Å3": {"La": 19.7, "Ti": 10.9, "Ir": 19.9, "P": 16.3}}, "structure": {"cell": {"a": 4.23, "c": 9.807}, "sites": [["La", "2g", 0, 0.5, 0.2658], ["Ti", "1a", 0, 0, 0], ["Ir", "1b", 0.5, 0.5, 0], ["Ir", "2g", 0, 0.5, 0.6067], ["P", "1c", 0.5, 0.5, 0.5], ["P", "1d", 0, 0, 0.5], ["P", "2g", 0, 0.5, 0.8623]], "relaxed_in": "r²SCAN", "starting_structure": "a calculated one from the Alexandria database"}, "ground_state": {"method": "r²SCAN", "program": "our DFT code", "energy_above_hull_meV_per_atom": 68, "magnetic_order": "none"}, "run_times": {"this_property": ["Our DFT code, r²SCAN single point with Bader charges (10 atoms, 486 k-points): 42 s on 4 vCPUs (AMD EPYC)."]}}